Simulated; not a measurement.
{"material": "amorphous Si₉₁N₉ at 2.351 g/cm³", "nominal_atomic_percent": {"N": 9.0, "Si": 91.0}, "how_its_cells_were_made": "Learned potentials (NEPs) cooled 6 melts of about 100 atoms (starting temperature 2500 to 2900 K) at 4.5 to 320 K/ps, at the stated density. Of several coolings of each, the amorphous one of lowest energy was annealed by the learned potential PET-MAD. The amorphous ones were 5 from NEP89 and 1 from the NEP fitted to PBEsol. VASP, in r²SCAN+rVV10 without spin, then relaxed each glass's atoms at 0 K. Springs hindered gas molecules from forming while it was hot. The density is an input. So fast a quench leaves far more dangling bonds than a real film has, and the composition may really crystallise or unmix.", "cells": 6, "density": {"method": "It's an input.", "g_per_cm3": 2.35}, "pressure": {"method": "The static pressure at that density, in r²SCAN+rVV10 by our DFT code.", "known_error": "It was within 1.5 GPa of VASP's in 19 films. It depends on the quench, and isn't a prediction of a deposited film's stress.", "gpa": -1.0}, "thermal_conductivity": {"method": "Calculated by the harmonic theory of Allen and Feldman, in r²SCAN+rVV10 without spin, by our plane-wave PAW DFT code. That relaxed each cell's atoms again at its volume, to 0.003 eV/Å, and found its force constants by perturbation theory, at 500 eV and the k-point (¼, ¼, ¼). They were interpolated to 4×4×4 wavevectors, with the long-ranged forces of the Born charges. Those forces are left out in cells 1, 2, 3, 4 and 6, where the filled and empty levels at that k-point, which may be a defect's, lie within 0.5 eV, and the levels there are smeared by 0.05 eV. A mode's diffusivity sums its couplings to the others by the heat flux, and we gave that sum's delta function a Gaussian's standard deviation of 1.1 to 1.2 meV, which is four spacings of the lower half of the modes. The modes have Bose–Einstein statistics, and the structure is frozen at every temperature. Anharmonicity, the long free paths of sound waves, any electrons' heat and a film's interfaces are left out.", "known_error": "It failed its check, and can read far too low. For 17 films of silicon nitride, silicon and carbon at room temperature, it gave a median 0.7 of the measured value, and 0.4 to 1.0 for eight in ten. It told them apart no better than one constant does. Hydrogenated silicon came out at a third of the measured value, and a bulk diamond-like carbon at under a tenth. Three carbon films read 0.8 to 1.5 at room temperature, and 0.4 to 0.9 at 100 K.", "numerical_tests": "In tests on ten networks' cells, more k-points moved the value at 300 K by 1% or less, and the Born charges' forces by up to 3%. Twice the atoms raised silicon's by 11%. VASP's force constants, with our own sum, agreed within about 1% in one cell.", "cautions": ["Some of these results are doubtful; see the notes after them."], "at_300_k_w_per_m_k": 0.76, "its_standard_error_over_the_cells": 0.008, "by_cell_at_300_k_w_per_m_k": {"1": 0.769, "2": 0.723, "3": 0.773, "4": 0.761, "5": 0.779, "6": 0.754}, "thermal_diffusivity_at_300_k_mm2_per_s": 0.443, "by_temperature_w_per_m_k": {"100 K": 0.456, "150 K": 0.6, "200 K": 0.682, "250 K": 0.73, "300 K": 0.76, "400 K": 0.793, "500 K": 0.809, "600 K": 0.818}, "notes_on_the_results": {"cautions": ["In cells 1, 2, 3 and 5, halving or doubling the Gaussian changes the value at 300 K by 10 to 13%.", "In every cell, halving or doubling the Gaussian changes the value at 100 K by 13 to 20%."]}}, "minimum_thermal_conductivity": {"method": "Cahill and Pohl's formula, for comparison, with the speeds of sound from Voigt's averages of VASP's r²SCAN+rVV10 elastic constants. For those a learned potential proposed how the ions follow a strain.", "known_error": "For 17 films, the value at 300 K was a median 0.75 of the measured one, and 0.55 to 1.5 for eight in ten. It told them apart no better than one constant does.", "longitudinal_and_transverse_speeds_km_per_s": [7.78, 4.52], "at_300_k_w_per_m_k": 1.1, "at_high_temperature_w_per_m_k": 1.3}, "thermodynamics": {"method": "Our harmonic sums over the same r²SCAN+rVV10 modes of our DFT code, at constant volume.", "known_error": "They weren't checked against measurements. They leave out anharmonicity, expansion, the glass transition and the configurational entropy.", "heat_capacity_j_per_g_k": {"100 K": 0.289, "150 K": 0.458, "200 K": 0.583, "250 K": 0.67, "300 K": 0.73, "400 K": 0.804, "500 K": 0.844, "600 K": 0.868}, "vibrational_entropy_at_300_k_j_per_k_and_mole_of_atoms": 19.6, "zero_point_energy_mev_per_atom": 63.7}, "vibrations": {"method": "Our sums over the same harmonic r²SCAN+rVV10 modes and Allen–Feldman diffusivities of our DFT code, with the cells pooled. A participation ratio is 1 where all atoms share a mode's energy equally.", "known_error": "They weren't checked against measurements. In four cells of various glasses, VASP's wavenumbers agreed within about 5 cm⁻¹ (root mean square). So small a cell describes the lowest band poorly, and overstates a localised mode's participation ratio.", "columns": ["per cent of the modes", "their mean diffusivity in mm²/s", "per cent of the conductivity at 300 K", "their mean participation ratio at Γ", "per cent of the infrared intensity at Γ, by the Born charges of cell 5"], "by_wavenumber_per_cm": {"0 to 100": [3.9, 1.7, 18.9, 0.45, 0.3], "100 to 200": [25.6, 0.595, 41.9, 0.55, 1.9], "200 to 300": [13.9, 0.576, 20.5, 0.49, 2.5], "300 to 400": [18.2, 0.3, 12.5, 0.45, 5.3], "400 to 500": [24.0, 0.117, 5.6, 0.33, 7.6], "500 to 600": [8.1, 0.037, 0.5, 0.14, 4.1], "600 to 700": [0.7, 0.004, 0.0, 0.04, 7.4], "700 to 800": [2.1, 0.007, 0.0, 0.03, 19.8], "800 to 900": [2.5, 0.009, 0.0, 0.03, 47.8], "900 to 1000": [0.8, 0.003, 0.0, 0.03, 3.4], "1000 to 1100": [0.1, 0.0, 0.0, 0.01, 0.0], "1100 to 1200": [0.1, 0.0, 0.0, 0.02, 0.0]}}, "run_times": ["r²SCAN+rVV10 relaxation, perturbation theory and Allen–Feldman sums in our DFT code, 5 runs (97 to 104 atoms): 625 to 1,584 s each on 16 vCPUs (AMD EPYC).", "r²SCAN+rVV10 relaxation, perturbation theory with a field and Allen–Feldman sums in our DFT code (103 atoms): 1,648 s on 16 vCPUs (AMD EPYC)."]}